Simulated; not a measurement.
{"formula": "NaLiPdF5", "space_group": "C2/c", "property": "relaxed structure and formation energy", "method": {"name": "r²SCAN", "program": "dft", "known_error": "On oxides and halides in our tests, it missed measured formation enthalpies by 0.07 eV per atom and volumes by 1% on average. Its competing phases and elements may have used any of our builds. Put on one zero, their energies agreed within 0.13 meV per atom in nine of ten, but about one magnetic run in fifty ended in another state."}, "notes": ["The hull is built from a list of measured and predicted phases of these elements, in the same method. Most of those were relaxed by a learned potential and then loosely by DFT, which in a few left the potential's cell as it was.", "In our tests the cohesive energies of 22 transition metals missed by 0.4 eV per atom on average, and a compound carries its elements' errors in proportion.", "A label such as F1 counts that element's sites, in the structure's order.", "The formation energy is relative to bcc Na, bcc Li, fcc Pd (ferromagnetic in r²SCAN, unlike the real metal; the moments lower that metal by about 10 meV per Pd atom) and F₂ molecules.", "Our list of phases has no other structure of this formula, so none was compared.", "Its gap is called direct or indirect in the zone of the magnetic cell, which is twice as large as the crystal's primitive cell and folds its bands.", "r²SCAN can choose the wrong magnetic order, or give one to a crystal that really has none."], "caution": "Some of these results are doubtful; see the notes after them.", "structure": {"cell": {"a": 6.685, "b": 8.991, "c": 7.776, "beta": 114.07}, "sites": [["Na", "4e", 0, 0.0903, 0.25], ["Li", "4e", 0, 0.4447, 0.25], ["Pd", "4c", 0.25, 0.25, 0], ["F", "4e", 0, 0.8395, 0.25], ["F", "8f", 0.0182, 0.3075, 0.0788], ["F", "8f", 0.2528, 0.0562, 0.1195]], "relaxed_in": "r²SCAN", "before_relaxation": {"source": "a calculated one from the Alexandria database", "space_group": "C2/c", "cell": {"a": 6.929, "b": 8.951, "c": 7.953, "beta": 113.07}, "sites": [["Na", "4e", 0, 0.0807, 0.25], ["Li", "4e", 0, 0.4491, 0.25], ["Pd", "4c", 0.25, 0.25, 0], ["F", "4e", 0, 0.8185, 0.25], ["F", "8f", 0.0284, 0.3052, 0.0876], ["F", "8f", 0.2465, 0.0482, 0.1068]]}}, "values": {"formation_energy_eV_per_atom": -2.299, "energy_above_hull_meV_per_atom": 28, "cohesive_energy_eV_per_atom": 3.69, "band_gap_eV": 1.07, "gap_is_direct": false, "least_direct_gap_eV": 1.1, "density_g_per_cm3": 3.6, "volume_Å3_per_atom": 13.33, "magnetic_order": "antiferromagnetic", "kind_of_order_is_decided_in_this_method": true, "net_moment_μB_per_formula_unit": 0.0, "dimensions_of_bonding": 3, "is_polar": false, "nearest_neighbours_Å": {"Li–F": 1.84, "Pd–F": 1.95, "Na–F": 2.26}, "neighbours": {"Na": "7 F (5 at 2.26 to 2.39 and 2 at 2.98 Å) [2 more F at 3.49 Å]", "Li": "4 F (2 at 1.84 and 2 at 1.86 Å) [LiF₄ tetrahedron, angles 97 to 117°]", "Pd": "6 F (2 at 1.95, 2 at 1.97 and 2 at 2.14 Å) [PdF₆ octahedron, angles 87 to 93°]", "F1": "2 Pd at 2.14 Å and 1 Na at 2.26 Å", "F2": "1 Li at 1.86 Å, 1 Pd at 1.95 Å and 1 Na at 2.39 Å", "F3": "1 Li at 1.84 Å, 1 Pd at 1.97 Å and 2 Na at 2.32 and 2.98 Å"}, "shortest_distances_of_other_pairs_Å": {"Na–Li": 3.19, "Na–Pd": 3.36, "Li–Pd": 3.38, "Pd–Pd": 3.96}, "lowest_mixture_of_other_formulas": [{"formula": "Na2PdF6", "space_group": "P321", "share_of_atoms": 0.562, "formation_energy_eV_per_atom": -2.256, "structure_is_from": "the Materials Project"}, {"formula": "LiF", "space_group": "Fm-3m", "share_of_atoms": 0.25, "formation_energy_eV_per_atom": -3.171, "structure_is_from": "the Materials Project"}, {"formula": "PdF2", "space_group": "Pa-3", "share_of_atoms": 0.188, "formation_energy_eV_per_atom": -1.412, "structure_is_from": "the Materials Project"}], "energy_above_that_mixture_meV_per_atom": 28}, "notes_on_the_results": {"notes": ["DFT reaches this structure both by itself and after a learned potential has taken the relaxation's first steps. No distortion of lower symmetry was looked for, except any that an order of spins or orbitals brings, so the crystal may be unstable against one.", "Through its 7 F, Na shares edges with 2 Na, 1 Li and 4 Pd, and corners with 4 Li. Through its 4 F, Li shares an edge with 1 Na, and corners with 4 Na and 4 Pd. Through its 6 F, Pd shares edges with 4 Na, and corners with 4 Li and 2 Pd (Pd–F–Pd 136°).", "The PdF₂ in the mixture lies 2 meV per atom below its usual form, which is in space group P4_2/mnm (COD 2310524).", "Without a U, the gap in r²SCAN of a compound with moments on an open d shell can be several times too narrow."]}, "run_times": {"relaxation_and_ground_state": ["The learned potential PET-MAD, first guess at the structure, which DFT may not use (16 atoms): 16 s on 4 vCPUs (Intel Xeon).", "r²SCAN single point, 9 runs (16 atoms): from 9 s (100 k-points, light settings) to 28 s (45 k-points, spin-polarised) on 4 vCPUs (Intel Xeon), summing to 2.4 min.", "r²SCAN single point, 23 runs: from 8 s (16 atoms, 96 k-points, spin-polarised, light settings) to 29 s (32 atoms, 90 k-points, spin-polarised) on 16 vCPUs, summing to 5.4 min.", "r²SCAN relaxation, 7 runs: from 9 s (16 atoms, 45 k-points, 5 steps) to 53 s (32 atoms, 48 k-points, spin-polarised, 8 steps) on 16 vCPUs (Intel Xeon), summing to 2.6 min.", "r²SCAN single point (32 atoms, 48 k-points, spin-polarised, light settings): 23 s on 16 vCPUs (Intel Xeon).", "r²SCAN single point with band energies, 2 runs (32 atoms, 90 k-points, spin-polarised): 45 s (bands at 20 k-points) and 53 s (bands at 71 k-points) on 16 vCPUs (Intel Xeon).", "Together these used 2.9 vCPU-hours."]}}